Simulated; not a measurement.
{"formula": "Be2Ge2As3P", "space_group": "C2", "property": "point defect", "of": {"defect": "interstitial H"}, "method": {"name": "HSE06 supercell at one k-point, with the atoms held where r²SCAN left them after a search in PBEsol, and corrected for its size", "program": "VASP 6.6.1, with our DFT code for the band gap and the permittivities, and pydefect 0.10.1 for the correction", "known_error": "Hydrogen's levels were 0.09 eV from measured ones on average in eight semiconductors."}, "notes": ["Charges from +1 to −1 were calculated, in a supercell of 48 atoms whose images lie 10.0 Å apart. There, at one mean-value k-point, away from Γ, VASP relaxed eleven defect structures with PBEsol, and then, with r²SCAN, the best at each charge that the defect held. A relaxation stops, often at its first step in the second functional, once it is predicted to gain under 4 meV more in the first or 8 meV in the second, and that gain is counted. One that runs out of steps may have up to 50 meV left. The size correction (after Kumagai and Oba) uses a static permittivity of 11.7 to 12.0 by axis.", "Only its likeliest places were calculated, so a lower one may have been missed. Only the nearest neighbours are listed, so longer bonds may be left out."], "values": {"host_band_gap_eV": 1.33, "stable_charges": [1, -1], "transition_levels": [{"charges": "+1/-1", "above_valence_band_eV": 0.99, "below_conduction_band_eV": 0.33}]}, "structure": {"cell": {"a": 11.984, "b": 5.35, "c": 5.342, "beta": 116.46}, "sites": [["Be", "4c", 0.1216, 0, 0.8631], ["Ge", "4c", 0.1235, 0.4864, 0.379], ["As", "2a", 0, 0.7696, 0], ["As", "4c", 0.2501, 0.2428, 0.2199], ["P", "2b", 0, 0.2189, 0.5]], "relaxed_in": "r²SCAN", "starting_structure": "a calculated one from the Open Quantum Materials Database"}, "ground_state": {"method": "r²SCAN", "program": "our DFT code", "energy_above_hull_meV_per_atom": 3, "magnetic_order": "none"}, "notes_on_the_results": {"notes": ["VASP then ran HSE06 on three of the defect's structures and on the perfect cell, with the atoms held. Those are the states that were stable in r²SCAN or might become so, and the hybrid hasn't tested any other charge. The valence-band top is the perfect cell's highest level, moved by r²SCAN's step from its k-point to the true top, and the gap of 1.3 eV is HSE06's by our DFT code.", "As the Fermi level rises through the gap, the defect's charge goes from +1 to −1. (+1/−1) lies 0.99 eV above the valence-band top and 0.33 eV below the conduction-band bottom. It takes more than one electron at once (negative U), and there the charge 0 lies 0.30 eV higher by a hydrogen-like estimate.", "Counting from the valence-band top, the study from r²SCAN's energies, in the same gap, has (+1/−1) at 0.93 eV.", "At a charge of +1, it has 1 P at 1.39 Å. At a charge of −1, it has 1 Ge at 1.60 Å.", "The remaining notes are on the crystal's structure and ground state.", "At its size, the gap in r²SCAN is typically 20 to 40% too narrow, by our tests, and can be under half the real one."]}, "run_times": {"this_property": ["Our DFT code, r²SCAN single point (8 atoms, 60 k-points): 11 s on 4 vCPUs (AMD EPYC).", "Our DFT code, HSE06 single point with band energies (8 atoms, 5×5×5 k-mesh, bands at 3 k-points): 99 s on 16 vCPUs (AMD EPYC).", "Our DFT code, r²SCAN single point with band energies (8 atoms, 135 k-points, bands at 4 k-points): 16 s on 4 vCPUs (AMD EPYC).", "Our DFT code, r²SCAN DFPT Γ-point phonons, permittivity and Born charges with their ground state (8 atoms, 128 k-points, 432-point k-mesh for the density and further k-points of its own for the field's response): 1.8 min on 16 vCPUs (AMD EPYC).", "pydefect, finite-size charge corrections, 13 runs: 2 to 3 s each on 4 vCPUs, summing to 29 s.", "Its runs, timed or not, include those on the perfect crystal, and the semilocal search for the defect's structures."]}}